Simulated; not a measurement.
{"formula": "HfPN3", "space_group": "C2/c", "property": "Seebeck coefficient against doping and temperature", "of": {"carriers": "electrons"}, "method": {"name": "Boltzmann equation at a constant relaxation time, on r²SCAN's bands with spin–orbit coupling", "program": "The DFT code and BoltzTraP2 26.3.1", "known_error": "In our only tests with gaps over 1 eV in r²SCAN, on three oxides and TiCoSb, whose gaps reach 2.2 eV, it fell short of all 14 measured coefficients, typically by a third."}, "notes": ["BoltzTraP2 interpolated the bands from 405 k-points that symmetry leaves distinct, and misses further points near the edges by about 1 meV.", "Each mass is that of one parabolic band with as many electrons and the same conductivity or Seebeck coefficient.", "The values without an axis are for grains of all orientations side by side. In so low a symmetry the axes are the conductivity's principal ones, which are found anew at each doping and temperature.", "While one sign of carrier conducts, the coefficient depends on how the relaxation time changes with energy, and not on its length. The second set of values has scattering in proportion to the density of states, which in doped crystals missed measurements by more, nearly always falling short, and sometimes had the wrong sign.", "The highest power factor is sought among the dopings of 10¹⁷ to 10²¹ per cm³ that give the coefficient the carriers' own sign, and leave the Fermi level within 0.5 eV of the gap.", "Doping only moves the Fermi level in the static crystal's bands, which is crude at 10²¹ per cm³. Phonon drag and polarons are left out, and whether the crystal can be so doped or so heated isn't calculated.", "The remaining notes are on the crystal's structure and ground state.", "The gap in r²SCAN is typically 20 to 30% too narrow, by our tests."], "caution": "The crystal's structure or ground state is in some doubt; see the notes after the results.", "structure": {"cell": {"a": 9.774, "b": 8.764, "c": 5.234, "beta": 105.22}, "sites": [["Hf", "4e", 0, 0.1021, 0.25], ["Hf", "4e", 0, 0.6748, 0.25], ["P", "8f", 0.2095, 0.4068, 0.2553], ["N", "8f", 0.1202, 0.1048, 0.6546], ["N", "8f", 0.1282, 0.2561, 0.1327], ["N", "8f", 0.1428, 0.4677, 0.5044]], "relaxed_in": "r²SCAN", "starting_structure": "a guess, made by putting other elements into another crystal's structure, and relaxing or resizing it with learned potentials"}, "values": {"net_doping_per_cm3": [1e+18, 1e+19, 1e+20, 1e+21], "seebeck_coefficient_microvolt_per_K": {"300 K": [-606, -409, -220, -52], "600 K": [-679, -481, -284, -93], "900 K": [-714, -515, -317, -122]}, "seebeck_coefficient_with_scattering_by_density_of_states_microvolt_per_K": {"300 K": [-530, -335, -168, -42], "600 K": [-643, -445, -253, -80], "900 K": [-688, -490, -294, -105]}, "seebeck_coefficient_by_axis_microvolt_per_K": {"best conducting": {"300 K": [-605, -408, -219, -45], "600 K": [-674, -476, -278, -85], "900 K": [-706, -508, -310, -114]}, "second": {"300 K": [-600, -403, -215, -58], "600 K": [-681, -483, -287, -101], "900 K": [-719, -520, -322, -126]}, "third": {"300 K": [-620, -423, -232, -59], "600 K": [-691, -493, -295, -103], "900 K": [-726, -527, -329, -133]}}, "conductivity_over_relaxation_time_1e18_per_ohm_m_s": {"300 K": [0.03, 0.3, 3.0, 26], "600 K": [0.027, 0.27, 2.7, 24], "900 K": [0.025, 0.25, 2.4, 22]}, "conductivity_over_relaxation_time_by_axis_1e18_per_ohm_m_s": {"best conducting": {"300 K": [0.049, 0.49, 4.8, 40], "600 K": [0.043, 0.43, 4.2, 35], "900 K": [0.038, 0.38, 3.7, 32]}, "second": {"300 K": [0.028, 0.28, 2.7, 23], "600 K": [0.025, 0.25, 2.4, 22], "900 K": [0.023, 0.23, 2.3, 20]}, "third": {"300 K": [0.014, 0.14, 1.4, 14], "600 K": [0.014, 0.14, 1.4, 13], "900 K": [0.013, 0.13, 1.3, 13]}}, "fermi_level_above_the_conduction_band_bottom_eV": {"300 K": [-0.11, -0.05, 0.02, 0.15], "600 K": [-0.28, -0.17, -0.04, 0.14], "900 K": [-0.48, -0.3, -0.11, 0.12]}, "conductivity_mass_in_electron_masses": {"300 K": [0.92, 0.93, 0.95, 1.1], "600 K": [1.0, 1.0, 1.0, 1.2], "900 K": [1.1, 1.1, 1.2, 1.3]}, "seebeck_mass_in_electron_masses": {"300 K": [2.4, 2.4, 2.5, 1.7], "600 K": [2.1, 2.1, 2.1, 1.7], "900 K": [1.8, 1.8, 1.8, 1.5]}, "highest_power_factor_over_relaxation_time_1e10_W_per_m_K2_s": {"300 K": 16, "600 K": 29, "900 K": 37}, "doping_at_that_power_factor_per_cm3": {"300 K": 2e+20, "600 K": 4e+20, "900 K": 5e+20}, "seebeck_coefficient_at_that_power_factor_microvolt_per_K": {"300 K": -158, "600 K": -174, "900 K": -183}, "gap_of_these_bands_eV": 2.74}, "ground_state": {"method": "r²SCAN", "program": "dft", "energy_above_hull_meV_per_atom": 0, "magnetic_order": "none"}, "notes_on_the_results": {"notes": ["The bands have a gap of 2.74 eV, against a gap of 2.74 eV without spin–orbit coupling.", "Within 0.3 eV of their bottom, the conduction bands have minima at a point near k = (0.13, 0, −0.42) (2 valleys). Here k is in the reciprocal axes of the conventional cell. Valleys with a barrier of under 15 meV between them count as one.", "The remaining notes are on the crystal's structure and ground state.", "Started from a learned potential's guess instead, DFT relaxes the crystal into another form, with space group C2/c and 11.52 Å³ per atom, which is 8 meV per atom lower, and which the energy above the hull doesn't count."]}, "run_times": {"this_property": ["r²SCAN+SOC single point with band energies, 4 runs (20 atoms, 48 k-points): from 27 s (bands at 55 k-points) to 69 s (bands at 155 k-points) on 16 vCPUs (AMD EPYC), summing to 3.4 min.", "BoltzTraP2, band interpolation and Boltzmann transport (20 atoms, 11 bands, 405 irreducible k-points): 7 s on 4 vCPUs (AMD EPYC).", "BoltzTraP2, band interpolation and search for valleys (20 atoms, 11 bands, 405 irreducible k-points): 4 s on 4 vCPUs (AMD EPYC).", "Together these used 54 vCPU-minutes."]}}